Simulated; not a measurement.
{"formula": "MnRh5Pd2", "space_group": "I4/mmm", "property": "plasma frequency and Fermi velocity", "method": {"name": "r²SCAN", "program": "The DFT code and BoltzTraP2 26.3.1", "known_error": "In our tests on 28 metals, its plasma frequencies missed the measured ones by 13% in the median and were mostly too high, most of all in the magnets Fe and FeSn, at 1.7 and 2.6 times the measured."}, "notes": ["BoltzTraP2 interpolated the bands from 16238 irreducible k-points. The sums over the Fermi surface are at 300 K, without spin–orbit coupling. The plasma frequency is Drude's, unscreened. All electrons are taken to have one mean free path λ, which isn't calculated. Correlations that make electrons heavier are left out.", "These are the figures of the magnetic order that is given, and can change much with that order.", "The remaining notes are on the crystal's structure and ground state.", "A non-collinear magnetic order, of which none was calculated, may be lower.", "r²SCAN can give a metal moments that are too large, or that the real one lacks, and can choose the wrong order."], "structure": {"cell": {"a": 3.82, "c": 15.347}, "sites": [["Mn", "2a", 0, 0, 0], ["Rh", "2b", 0, 0, 0.5], ["Rh", "8g", 0, 0.5, 0.1203], ["Pd", "4e", 0, 0, 0.2505]], "relaxed_in": "r²SCAN", "starting_structure": "a calculated one from the Alexandria database"}, "values": {"plasma_frequency_eV": 4.47, "rms_fermi_velocity_1e5_m_per_s": 2.83, "resistivity_times_mean_free_path_1e-16_ohm_m2": 7.88, "lowest_plasma_frequency_eV": 3.54, "highest_plasma_frequency_eV": 4.87, "resistivity_times_mean_free_path_along_best_axis_1e-16_ohm_m2": 6.92, "resistivity_times_mean_free_path_along_worst_axis_1e-16_ohm_m2": 10.9}, "ground_state": {"method": "r²SCAN", "program": "dft", "energy_above_hull_meV_per_atom": 102, "magnetic_order": "antiferromagnetic"}, "notes_on_the_results": {"notes": ["The plasma frequency is 4.87 eV in the ab plane and 3.54 along c, with a root mean square of 4.47. On their own k-mesh, these sums have 1.33 states per eV and atom at the Fermi level.", "The resistivity times λ is 6.92 × 10⁻¹⁶ Ω m² in the ab plane and 10.9 along c, with a harmonic mean of 7.88."]}, "run_times": {"this_property": ["r²SCAN single point with band energies, 114 runs (16 atoms, 400 k-points, spin-polarised): from 37 s (bands at 70 k-points) to 97 s (bands at 290 k-points) on 16 vCPUs (AMD EPYC), summing to 2.2 h.", "BoltzTraP2, band interpolation and Boltzmann transport, 5 runs (16 atoms, 36 bands): from 6 s (70 irreducible k-points) to 66 s (2,892 irreducible k-points) on 4 vCPUs (AMD EPYC), summing to 1.8 min.", "BoltzTraP2, band interpolation and Boltzmann transport, 2 runs (16 atoms, 36 bands): 6.0 min (7,956 irreducible k-points) and 18 min (16,238 irreducible k-points) on 32 vCPUs.", "Together these used 49 vCPU-hours."]}}